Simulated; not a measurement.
{"formula": "Ti4IrPd3", "space_group": "P4/mmm", "property": "magnetic moments under pressure", "method": {"name": "r²SCAN, from cells of slightly less and more volume with the shape and atoms relaxed, at 0 K", "program": "dft", "known_error": "In our tests of r²SCAN on three strongly magnetic metals, the net moment's fall with pressure was within 12% of the measured one in two of them, but three times too small in YFe₂, and in 29 crystals whose d ln m/d ln V was 1 or more, another meta-GGA found no magnetic order in half, and typically differed by a factor of two in the rest."}, "notes": ["The values leave out spin–orbit coupling.", "The remaining notes are on the crystal's structure and ground state.", "r²SCAN can give a metal moments that are too large, or that the real one lacks, and can choose the wrong order."], "values": {"log_moment_slope_with_log_volume": 0.96, "hydrostatic_bulk_modulus_GPa": 179}, "structure": {"cell": {"a": 2.862, "c": 14.987}, "sites": [["Ti", "2g", 0, 0, 0.1175], ["Ti", "2g", 0, 0, 0.3738], ["Ir", "1c", 0.5, 0.5, 0], ["Pd", "1d", 0.5, 0.5, 0.5], ["Pd", "2h", 0.5, 0.5, 0.2462]], "relaxed_in": "r²SCAN", "starting_structure": "a calculated one from the Alexandria database"}, "ground_state": {"method": "r²SCAN", "program": "dft", "energy_above_hull_meV_per_atom": 30, "magnetic_order": "antiferromagnetic"}, "notes_on_the_results": {"notes": ["With 2% less and more volume (steps of 0.02 in ln V), and the shape and atoms relaxed, in the same magnetic order, the pressure changes by +3.75 and −3.42 GPa, which is a bulk modulus of 179 GPa. Each 1% of volume changes a by 0.36% and c by 0.28%.", "The integral of the spin density's size, which is 0.35 μB per atom, changes by −1.81% when squeezed and by +2.03% when stretched, so d ln m/d ln V is 0.96."]}, "run_times": {"this_property": ["r²SCAN relaxation in a fixed cell, 5 runs (8 atoms, 864 k-points, spin-polarised): from 22 s (1 step) to 62 s (3 steps) on 16 vCPUs, summing to 2.8 min."]}}